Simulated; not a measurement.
{"formula": "YPuO2Te", "space_group": "I4mm", "property": "Bader charges", "method": {"name": "r²SCAN, with Bader's analysis of the density", "program": "our DFT code", "known_error": "In our tests on over 100 crystals, our DFT code's and VASP's mean charges of an element differed by 0.01 e in the median, and by about 0.3 e at most, in perchlorates, where our DFT code's match a calculation with all the electrons."}, "notes": ["A Bader charge is not an oxidation state: in a salt it's usually smaller, and in an alloy it also counts how the atoms share the space.", "Our own script averages the atoms' charges, and gives any maximum of the density on a bond between two like atoms of a non-metal or metalloid to those atoms.", "The values leave out spin–orbit coupling.", "The remaining notes are on the crystal's structure and ground state.", "A partly filled 5f shell has several states in r²SCAN, and a calculation can end in one that is up to 0.1 eV per atom above the lowest, with another gap and another ranking of the magnetic orders.", "r²SCAN puts the filled 5f levels of plutonium too high and the empty ones too low, so the real gap may be much wider than r²SCAN's, as it was by 1.5 to 2 eV in our tests of three dioxides.", "r²SCAN can choose the wrong magnetic order, or give one to a crystal that really has none."], "caution": "The crystal's structure or ground state is in some doubt; see the notes after the results.", "values": {"mean_charges_e": {"Y": 2.13, "Pu": 1.94, "O": -1.38, "Te": -1.31}, "mean_basin_volumes_Å3": {"Y": 14.1, "Pu": 19.6, "O": 12.9, "Te": 39.9}}, "structure": {"cell": {"a": 3.964, "c": 12.64}, "sites": [["Y", "2a", 0, 0, 0], ["Pu", "2a", 0, 0, 0.3191], ["O", "4b", 0, 0.5, 0.4152], ["Te", "2a", 0, 0, 0.6598]], "relaxed_in": "r²SCAN", "starting_structure": "a calculated one from the Alexandria database"}, "ground_state": {"method": "r²SCAN", "program": "our DFT code", "energy_above_hull_meV_per_atom": 4, "magnetic_order": "ferromagnetic", "kind_of_order_is_decided_in_this_method": false}, "notes_on_the_results": {"notes": ["The remaining notes are on the crystal's structure and ground state.", "The ground state's moments on plutonium are the spins alone, without the orbital moments that spin–orbit coupling brings. The real moments on plutonium, and their order, may be quite different, or they may vanish.", "A distortion to a lower symmetry strains the crystal by up to 0.5% and shifts atoms by up to 0.06 Å, which is averaged out in the structure that is given."]}, "run_times": {"this_property": ["Our DFT code, r²SCAN single point with Bader charges (10 atoms, 288 k-points, spin-polarised): 2.1 min on 16 vCPUs (Intel Xeon)."]}}